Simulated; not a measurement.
{"formula": "Dy2O3", "space_group": "Ia-3", "property": "point defect", "of": {"defect": "Mg on Dy's site", "site": ["Dy", "8a", 0, 0, 0]}, "method": {"name": "HSE06 supercell at one k-point, with the atoms relaxed from where r²SCAN left them after a search in PBEsol, and corrected for its size, with r²SCAN's changes of energy in a larger supercell of 160 atoms", "program": "VASP 6.6.1, with our DFT code for the band gap and the permittivities, and pydefect 0.10.1 for the correction", "known_error": "Only two deep acceptors' levels were checked, which were 0.06 and 0.13 eV deeper than measured; it binds localised holes less deeply than our study in r²SCAN, by up to 2 eV in the widest gaps; those tests had no larger supercell and no relaxation in the hybrid."}, "notes": ["This Mg has no valence electron left to give once the defect's charge is −1, so at +1 the further holes are on the host's atoms, some of which may have formed a new bond. Only the nearest neighbours are listed, so longer bonds may be left out. An element's sites are numbered in the order in which the structure lists them.", "The remaining notes are on the crystal's structure and ground state.", "Dy is calculated as trivalent, with its 4f electrons held in the core, so their moment and levels are left out. Its PAW file is pslibrary's, regenerated with an added f projector that was set by agreement with VASP.", "The gap in r²SCAN is usually too narrow, but the 4f levels that are left out, above all Pr's and Tb's, can really lie inside a wide gap, and make the real one narrower still."], "caution": "Some of these results are doubtful; see the notes after them.", "values": {"host_band_gap_eV": 5.48, "stable_charges": [2, 1, -1], "further_charges_may_be_stable": true, "transition_levels": [{"charges": "+2/+1", "above_valence_band_eV": 0.49, "below_conduction_band_eV": 5.0}, {"charges": "+1/-1", "above_valence_band_eV": 0.94, "below_conduction_band_eV": 4.55}]}, "structure": {"cell": {"a": 10.598}, "sites": [["Dy", "8a", 0, 0, 0], ["Dy", "24d", 0.2825, 0, 0.25], ["O", "48e", 0.0986, 0.141, 0.6295]], "relaxed_in": "r²SCAN", "starting_structure": "a calculated one from the Materials Project"}, "ground_state": {"method": "r²SCAN", "program": "our DFT code", "energy_above_hull_meV_per_atom": 0, "magnetic_order_without_4f_moments": "none"}, "notes_on_the_results": {"notes": ["Charges from +3 to −1 were calculated, in a supercell of 80 atoms whose images lie 10.6 Å apart. There, at one mean-value k-point, away from Γ, VASP relaxed 42 defect structures with PBEsol, and then, with r²SCAN, the best at each charge that the defect held. A relaxation stops, often at its first step in the second functional, once it is predicted to gain under 4 meV more in the first or 8 meV in the second, and that gain is counted. One that runs out of steps may have up to 50 meV left. The size correction (after Kumagai and Oba) uses a static permittivity of 12.8. Each of two sites of Dy had its own search through the charges. The numbers here are for the site Dy1, on which the defect costs least in r²SCAN, to within 0.05 eV, at a charge of 0.", "VASP then relaxed the perfect cell and six of the defect's structures in HSE06, on the same lattice. The perfect cell's atoms moved by up to 0.01 Å, which gained 0.01 eV, and the defect's structures were given the same moves beforehand. The valence-band top is the perfect cell's highest level, moved by r²SCAN's step from its k-point to the true top, and the gap of 5.5 eV is HSE06's by our DFT code. The 4f electrons of Dy are held in the core, so any band edge, level or trapping that they would bring is left out.", "With r²SCAN, VASP also relaxed the states that are stable or nearly so in a larger supercell, of 160 atoms whose images lie 15.0 Å apart, and corrected them likewise. That changed their energies by +0.01 eV at +1, −0.02 eV at 0 and +0.02 eV at −1. HSE06 wasn't run in that cell, and its energies at those charges are given the same changes.", "As the Fermi level rises through the gap, the defect's charge goes from +2 to +1, then −1. (+2/+1) lies 0.49 eV above the valence-band top and 5.00 eV below the conduction-band bottom. (+1/−1) lies 0.94 eV above the valence-band top and 4.55 eV below the conduction-band bottom. It takes more than one electron at once (negative U), and there the charge 0 lies 0.15 eV higher.", "Counting from the valence-band top, the study from r²SCAN's energies, in the same gap, has (+1/0) unsettled at 0.44 eV; (0/−1) at 1.15 eV. That study's energy at a charge of 0 isn't plain r²SCAN's, whose self-interaction tends to spread a carrier. The trapped hole's energy is taken from its orbital, as calculated in the same structure without that carrier.", "At a charge of −1, it has 6 O at 2.23 to 2.28 Å, where Dy had 6 O at 2.28 Å. At a charge of +1, it has 6 O at 2.03 to 2.37 Å, where Dy had 6 O at 2.28 Å, and lies 0.3 Å off the site, and 2 O atoms have moved 0.7 to 0.8 Å towards the defect's site. At a charge of +2, with one unpaired electron and 61% of the atoms' spin on one O, it has 5 O at 1.97 to 2.35 Å, where Dy had 6 O at 2.28 Å, and lies 0.5 Å off the site, and one O atom has moved 1.2 Å towards the defect's site.", "At a charge of +3 the run of a structure that isn't among the stable ones in r²SCAN didn't finish soundly, and is left out.", "The defect's own relaxation in HSE06 gained 0.17 eV at +2, 0.05 eV at +1, 0.02 eV at 0 and 0.00 eV at −1. With self-interaction taken out, the study in r²SCAN traps a hole 1.15 eV from the valence-band top, at a charge of 0. Methods can differ by half an eV or more on such a carrier, even on one structure.", "The following capture's numbers are only for information, and aren't settled, since one of its two states isn't counted as stable. At a charge of 0 the defect can capture an electron from the conduction-band bottom, which frees 4.70 eV. The atoms then move, by 3.1 amu^½ Å in mass-weighted distance, and give 1.48 eV to phonons, so the emission peaks at 3.22 eV. Of that relaxation, 0.34 eV is the correction for the cell's size, mostly for the ions' polarisation beyond it. The motion and its forces are only those within the cell. By the forces that set off that motion, the phonons' mean energy is 50 meV, and so the Huang–Rhys factor is 29. That makes the band 0.64 eV wide at half its height in the cold, and 0.74 eV at 300 K. The two states' parabolas cross 1.7 eV up, which is the classical barrier to capture without light. Any error in HSE06's gap passes into these energies. This capture is at the level (0/−1), 0.79 eV above the valence-band top and 4.70 eV below the conduction-band bottom. That isn't among the levels above, since the state at a charge of 0 misses being stable by 0.15 eV where it comes nearest. In that state, with one unpaired electron and 86% of the atoms' spin on two O, it has 6 O at 2.13 to 2.28 Å, where Dy had 6 O at 2.28 Å.", "The levels on the other site are only for information, and are from r²SCAN's energies in the first supercell, counted from HSE06's valence-band top. On Dy2 it costs 0.11 eV more in mid-gap, and has (+1/0) unsettled at 0.81 eV; (0/−1) at 1.26 eV.", "HSE06 often makes so wide a gap too narrow, by a few tenths of an eV or, in the widest, by over 2 eV, so levels may lie further from one edge or both than is given, and one just inside the true gap may be missed.", "The remaining notes are on the crystal's structure and ground state.", "Only estimates put some other structures of this formula higher, so one may still be lower. They rest partly on a stored DFT result in VASP's r²SCAN+rVV10, shifted by a fit to the scale of our DFT code's r²SCAN, and partly on a structure that a learned potential relaxed, and DFT didn't."]}, "run_times": {"this_property": ["Our DFT code, r²SCAN single point (40 atoms, 3×3×3 k-mesh): 10 s on 4 vCPUs (AMD EPYC).", "Our DFT code, HSE06 single point with band energies (40 atoms, 2×2×2 k-mesh, bands at 2 k-points): 2.6 min on 16 vCPUs (AMD EPYC).", "Our DFT code, r²SCAN single point with band energies (40 atoms, 32 k-points, bands at 4 k-points): 18 s on 4 vCPUs (AMD EPYC).", "Our DFT code, r²SCAN DFPT Γ-point phonons, permittivity and Born charges with their ground state (40 atoms, 3×3×3 k-mesh): 9.3 min on 16 vCPUs (AMD EPYC).", "pydefect, finite-size charge corrections, 67 runs: 2 to 5 s each on 4 vCPUs, summing to 2.9 min.", "Its runs, timed or not, include those on the perfect crystal, and the semilocal search for the defect's structures."]}}